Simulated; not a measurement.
{"material": "amorphous Hf₅₇Ti₂₃Y₂₀ oxide", "family": "amorphous high-κ oxides", "design": {"base": "Hf", "second": "Ti", "second_percent": 23, "third": "Y", "third_percent": 20, "fourth": null, "fourth_percent": 0, "nitrogen": 0}, "nominal_atomic_percent": {"Hf": 19.66, "O": 65.52, "Ti": 7.93, "Y": 6.9}, "method": "One cell of this glass, which learned potentials quenched from the melt and DFT then relaxed. One cell's values scatter about the glass's. Springs kept the hot anions from pairing. So fast a quench leaves more disorder than a real glass has, and the composition may really crystallise or unmix. VASP then calculated the cells in r²SCAN+rVV10 at one k-point, without spin. A cell counts as relaxed if no force is over 0.15 eV/Å. A learned potential proposes how the ions follow a strain or a field, and directions in which it slides are pinned. That can leave one cell's modulus a fifth too high. The moduli are Voigt's averages, an upper bound. Neighbours are counted within 1.32 times the cation's usual distance to its three nearest anions, and their means are over the cations. The mean bond length averages each kind of bond's median. The formation energy is from the elements' crystals and molecules, whose runs had their own cutoff and k-meshes, with no correction. The electrons' responses are plain r²SCAN's. The spectrum is of independent electrons on a finer mesh, with the empty bands raised by HSE06's shift. Tauc's line is fitted where α is 30,000 to 200,000 per cm, and no gap is given where it ends well below the cells' lowest transitions. The index is at 633 nm, from ε∞ in a finite field, with that spectrum's dispersion.", "check_against_measurements": {"summary": "Against measurements on dense films and bulk glasses of oxides and oxynitrides, this method's mean error, and its root-mean-square error in a change, were: density 1% low and 5% (45 cases); Young's modulus 18% low and 21% (29 cases); index 1% high and 3% (34 cases); dielectric constant κ 3% low and 37% (76 cases); Tauc gap 13% low and 23% (31 cases, and 1 with no value). Over amorphous materials of all sorts, they were 1% high and 2% for 50 bond lengths, and 1% high and 13% for 53 coordination numbers. No formation energy or thermal conductivity was compared.", "properties": {"density": {"bar": "met", "least_change_taken_as_resolved": "12%"}, "Young's modulus": {"bar": "missed, with an error in a change of 21% (23% among films), against a bar of 11% and 64% for predicting no change", "least_change_taken_as_resolved": "26%"}, "refractive index": {"bar": "missed, with an error in a change of 4.1% among films, against a bar of 3.5% and 19% for predicting no change", "least_change_taken_as_resolved": "7%"}, "dielectric constant κ": {"bar": "missed, with an error in a change of 37% (45% among films), against a bar of 15% and 90% for predicting no change", "least_change_taken_as_resolved": "57%"}, "Tauc gap": {"bar": "missed, with an error in a change of 23%, against a bar of 9% and 39% for predicting no change", "least_change_taken_as_resolved": "26%"}, "mean bond length": {"bar": "missed, with an error in a change of 2.7% among films, against a bar of 2% and 22% for predicting no change", "least_change_taken_as_resolved": "4%"}, "mean coordination number": {"bar": "missed, with an error in a change of 13% (15% among films), against a bar of 10% and 69% for predicting no change", "least_change_taken_as_resolved": "17%"}}}, "atoms_in_the_cell": {"Hf": 20, "O": 65, "Ti": 8, "Y": 6}, "density_g_per_cm3": 7.244, "youngs_modulus_gpa": 122.64, "mean_coordination": 6.235, "mean_bond_length_angstrom": 2.108, "formation_energy_ev_per_atom": -3.651, "bulk_modulus_gpa": 120.345, "shear_modulus_gpa": 46.1, "failures": [], "structure_from_the_learned_potential": {"cubic_cell_side_angstrom": 10.827, "positions_angstrom": {"Hf": [[7.139, 0.005, 8.62], [1.545, 9.324, 3.037], [7.264, 1.608, 0.55], [6.635, 5.059, 4.734], [4.383, 0.549, 6.115], [2.102, 7.237, 5.568], [5.312, 3.653, 2.032], [9.879, 7.421, 4.359], [3.708, 3.858, 5.624], [0.801, 4.493, 4.488], [2.299, 1.573, 3.047], [9.16, 10.425, 2.878], [9.853, 9.755, 10.102], [2.299, 3.899, 0.96], [4.976, 2.235, 9.071], [1.153, 7.505, 9.15], [9.495, 5.802, 7.166], [8.981, 2.762, 8.492], [3.979, 7.169, 0.962], [0.175, 6.782, 1.421]], "O": [[10.81, 2.737, 9.352], [6.254, 6.799, 0.358], [0.279, 6.082, 5.81], [0.639, 8.726, 5.023], [0.766, 0.212, 10.004], [0.537, 6.307, 3.368], [8.352, 8.774, 3.822], [2.965, 3.616, 9.836], [3.242, 10.075, 7.042], [9.885, 3.821, 6.707], [4.984, 3.877, 4.057], [2.883, 10.603, 2.137], [7.546, 3.253, 5.046], [6.657, 5.18, 2.585], [9.161, 0.712, 4.548], [7.342, 7.072, 8.46], [2.672, 9.112, 9.336], [0.124, 9.257, 8.344], [7.093, 2.686, 2.237], [4.872, 6.735, 8.642], [2.748, 5.52, 4.852], [0.647, 4.961, 0.877], [9.067, 2.668, 0.541], [7.8, 9.19, 10.034], [0.759, 0.295, 3.5], [5.637, 2.851, 0.184], [9.077, 6.352, 1.496], [7.126, 2.151, 9.115], [4.317, 7.76, 6.15], [10.489, 8.647, 2.576], [1.16, 2.131, 1.142], [3.548, 1.611, 4.634], [9.275, 7.744, 6.276], [2.257, 7.494, 7.491], [5.458, 9.959, 5.039], [3.687, 2.379, 1.744], [1.677, 3.249, 5.738], [3.853, 2.429, 7.153], [7.576, 0.038, 1.809], [1.922, 3.636, 3.051], [10.679, 6.136, 8.67], [10.818, 8.101, 10.714], [2.788, 4.846, 7.502], [5.719, 9.177, 8.163], [3.95, 5.135, 1.353], [5.349, 4.875, 6.384], [2.649, 6.406, 10.135], [6.199, 7.163, 4.514], [8.602, 5.861, 4.072], [0.986, 0.765, 7.211], [4.731, 8.652, 10.642], [8.095, 4.594, 8.483], [2.977, 8.484, 4.18], [8.94, 0.692, 9.57], [10.05, 3.362, 3.895], [10.067, 0.0, 1.039], [5.772, 0.961, 7.471], [5.725, 0.443, 10.236], [3.149, 1.011, 9.219], [5.295, 4.256, 8.872], [7.524, 5.867, 6.404], [2.182, 7.865, 1.588], [4.997, 8.076, 2.475], [9.013, 1.507, 6.966], [8.154, 9.91, 7.202]], "Ti": [[1.821, 10.63, 8.503], [6.472, 5.429, 7.954], [9.077, 2.473, 5.314], [4.018, 8.42, 7.842], [10.637, 1.643, 0.108], [3.633, 5.222, 8.978], [4.836, 8.419, 4.316], [6.37, 7.944, 9.817]], "Y": [[7.124, 8.203, 6.417], [3.755, 10.543, 0.124], [8.761, 4.235, 2.255], [10.13, 10.292, 6.387], [1.667, 2.873, 7.905], [7.211, 7.276, 2.365]]}}, "structure_relaxed_by_dft": {"cubic_cell_side_angstrom": 10.82, "positions_angstrom": {"Hf": [[7.148, 0.008, 8.615], [1.541, 9.318, 3.034], [7.262, 1.601, 0.551], [6.624, 5.054, 4.731], [4.39, 0.56, 6.107], [2.086, 7.227, 5.555], [5.312, 3.649, 2.03], [9.858, 7.406, 4.356], [3.702, 3.852, 5.61], [0.787, 4.487, 4.495], [2.277, 1.578, 3.05], [9.174, 10.416, 2.879], [9.861, 9.751, 10.091], [2.306, 3.889, 0.96], [4.982, 2.231, 9.063], [1.157, 7.507, 9.135], [9.471, 5.808, 7.162], [8.979, 2.769, 8.483], [3.972, 7.16, 0.951], [0.181, 6.784, 1.426]], "O": [[10.807, 2.729, 9.343], [6.234, 6.794, 0.358], [0.267, 6.079, 5.807], [0.63, 8.718, 5.013], [0.77, 0.218, 9.985], [0.549, 6.308, 3.375], [8.346, 8.766, 3.819], [2.959, 3.61, 9.823], [3.261, 10.077, 7.041], [9.867, 3.816, 6.709], [4.981, 3.871, 4.049], [2.879, 10.606, 2.149], [7.529, 3.249, 5.071], [6.657, 5.173, 2.581], [9.151, 0.708, 4.549], [7.342, 7.069, 8.444], [2.677, 9.105, 9.32], [0.132, 9.252, 8.335], [7.097, 2.683, 2.235], [4.869, 6.726, 8.627], [2.74, 5.509, 4.851], [0.651, 4.96, 0.88], [9.069, 2.661, 0.542], [7.816, 9.178, 10.022], [0.728, 0.297, 3.487], [5.631, 2.844, 0.179], [9.071, 6.373, 1.521], [7.127, 2.154, 9.11], [4.318, 7.758, 6.149], [10.483, 8.636, 2.567], [1.174, 2.122, 1.138], [3.534, 1.613, 4.633], [9.256, 7.734, 6.274], [2.257, 7.497, 7.474], [5.466, 9.945, 5.05], [3.676, 2.388, 1.749], [1.672, 3.243, 5.737], [3.857, 2.424, 7.144], [7.588, 0.028, 1.806], [1.9, 3.637, 3.049], [10.671, 6.138, 8.661], [0.008, 8.104, 10.707], [2.777, 4.846, 7.498], [5.727, 9.165, 8.171], [3.949, 5.129, 1.347], [5.333, 4.873, 6.381], [2.649, 6.411, 10.125], [6.181, 7.15, 4.499], [8.589, 5.843, 4.084], [1.004, 0.762, 7.193], [4.724, 8.639, 10.62], [8.089, 4.599, 8.467], [2.97, 8.477, 4.181], [8.94, 0.7, 9.57], [10.023, 3.364, 3.897], [10.08, 10.812, 1.035], [5.765, 0.953, 7.482], [5.739, 0.437, 10.235], [3.156, 1.011, 9.23], [5.291, 4.25, 8.862], [7.503, 5.871, 6.397], [2.181, 7.868, 1.589], [4.979, 8.078, 2.469], [9.002, 1.494, 6.971], [8.151, 9.898, 7.194]], "Ti": [[1.834, 10.625, 8.497], [6.46, 5.43, 7.944], [9.062, 2.466, 5.32], [4.015, 8.413, 7.842], [10.635, 1.642, 0.105], [3.63, 5.212, 8.972], [4.825, 8.415, 4.31], [6.38, 7.942, 9.806]], "Y": [[7.094, 8.211, 6.399], [3.761, 10.536, 0.14], [8.76, 4.236, 2.24], [10.131, 10.274, 6.382], [1.678, 2.862, 7.905], [7.193, 7.278, 2.364]]}}, "run_times": ["melt and quench on the learned potential PET-MAD-S 1.6 (with VASP's single points, to correct its pressure), 6 runs (96 to 104 atoms): 6,778 to 9,038 s each on 4 vCPUs (AMD EPYC).", "r²SCAN+rVV10 relaxation in VASP, 6 runs (96 to 104 atoms): 339 to 1,232 s each on 16 vCPUs (AMD EPYC, Intel Xeon).", "r²SCAN response to a field in VASP, 4 runs (96 to 104 atoms): 1,534 to 3,115 s each on 16 vCPUs (AMD EPYC).", "r²SCAN+rVV10 force constants in VASP, 4 runs (96 to 104 atoms): 428 to 1,932 s each on 16 vCPUs (AMD EPYC).", "r²SCAN+rVV10 elastic constants in VASP, 6 runs (96 to 104 atoms): 1,104 to 7,277 s each on 16 vCPUs (AMD EPYC).", "HSE06 levels in VASP, 4 runs (96 to 104 atoms): 208 to 398 s each on 16 vCPUs (AMD EPYC, Intel Xeon).", "r²SCAN optical spectrum in VASP, 4 runs (96 to 104 atoms): 723 to 995 s each on 16 vCPUs (AMD EPYC, Intel Xeon)."]}